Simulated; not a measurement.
{"formula": "RhSbTe", "space_group": "P2_13", "property": "second-order optical susceptibility", "method": {"name": "r²SCAN perturbation theory to third order, for the electrons at low frequency with the ions held", "program": "The DFT code, with our own scripts for the figures over directions", "known_error": "In our tests on CdTe, ZnGeP₂, GaAs and ZnO, whose gaps in r²SCAN are under 1.5 eV, the largest entries were 1.2, 1.2, 1.35 and 3.2 times those measured with infrared light (ZnO's by Zu et al., arXiv:2304.14532), and a smaller entry was far rougher."}, "notes": ["The response has local fields but no excitons, and keeps r²SCAN's own gap, which is about 0.7 eV on its k-mesh, though a mesh can miss the band edges.", "d is half of χ⁽²⁾, in Voigt's notation with x, y and z along a, b and c. Symmetry, and Kleinman's at low frequency, gives the entries that aren't listed, and all change sign in the inverted crystal.", "A powder's d is Kurtz and Perry's root mean square over orientations, which ignores phase matching. The largest d is a size, without its sign.", "A direction in square brackets is a lattice vector's.", "The values leave out spin–orbit coupling."], "caution": "The crystal's structure or ground state is in some doubt; see the notes after the results.", "structure": {"cell": {"a": 6.448}, "sites": [["Rh", "4a", 0.0021, 0.0021, 0.0021], ["Sb", "4a", 0.6266, 0.6266, 0.6266], ["Te", "4a", 0.3738, 0.3738, 0.3738]], "relaxed_in": "r²SCAN", "starting_structure": "a calculated one from the Materials Project"}, "values": {"powder_d_pm_per_V": 52.3, "largest_d_with_pump_and_harmonic_polarised_alike_pm_per_V": 71.5, "light_polarised_for_that_d": "along [111]", "d_pm_per_V": {"d14": -61.9}, "refractive_index": 4.813, "miller_ratio_pm_per_V": 0.005}, "ground_state": {"method": "r²SCAN", "program": "dft", "energy_above_hull_meV_per_atom": 0, "magnetic_order": "none"}, "notes_on_the_results": {"notes": ["Miller's ratio is the powder's d over the cube of the mean linear susceptibility. The run bounds its own numerical error at 0.09 pm/V in an entry of d.", "The remaining notes are on the crystal's structure and ground state.", "Without spin–orbit coupling, a narrow gap in r²SCAN of a compound of Sb, Te, Hg or Tl can be too wide as well as too narrow."]}, "run_times": {"this_property": ["r²SCAN DFPT Raman tensors and χ⁽²⁾ with their ground state (12 atoms, 4×4×4 k-mesh, 8×8×8 k-mesh for the density and further k-points of its own for the field's response): 7.1 min on 16 vCPUs (Intel Xeon)."]}}